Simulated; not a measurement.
{"formula": "Ca5Ni3", "space_group": "I4/mcm", "property": "electric field gradients and quadrupole couplings", "method": {"name": "r²SCAN", "program": "our DFT code", "known_error": "In our tests on 74 crystals, 83 quadrupole couplings of various elements lay typically 10% from the measured ones, and within 25% four times in five, though small ones can be far off."}, "notes": ["The gradients are for atoms at rest. Vzz is the tensor's principal value of largest size. A coupling is the size of eQVzz/h, for the isotope's tabulated quadrupole moment Q (Stone, IAEA, INDC(NDS)-0833, 2021). A site's number counts its element's sites in the structure's order."], "caution": "Some of these results are doubtful; see the notes after them.", "structure": {"cell": {"a": 7.405, "c": 14.381}, "sites": [["Ca", "4c", 0, 0, 0], ["Ca", "16l", 0.1749, 0.6749, 0.1418], ["Ni", "4a", 0, 0, 0.25], ["Ni", "8h", 0.3916, 0.8916, 0]], "relaxed_in": "r²SCAN", "starting_structure": "a calculated one, made by putting other elements into a structure from the Materials Project or the Crystallography Open Database and relaxing it with the learned potential PET-OMat"}, "values": {"sites": {"Ca1": {"Vzz_1e21_V_per_m2": 2.29, "asymmetry": 0.0, "Vzz_axis": "along c", "isotope": "43Ca", "quadrupole_coupling_size_MHz": 2.26, "highest_NQR_line_MHz": 0.485}, "Ca2": {"Vzz_1e21_V_per_m2": -0.56, "asymmetry": 0.16, "Vzz_axis": "at 23° to its shortest bond (to Ni)", "isotope": "43Ca", "quadrupole_coupling_size_MHz": 0.556, "highest_NQR_line_MHz": 0.119}, "Ni1": {"Vzz_1e21_V_per_m2": -1.58, "asymmetry": 0.0, "isotope": "61Ni", "quadrupole_coupling_size_MHz": 6.21, "highest_NQR_line_MHz": 3.1}, "Ni2": {"Vzz_1e21_V_per_m2": -0.34, "asymmetry": 0.91, "isotope": "61Ni", "quadrupole_coupling_size_MHz": 1.32, "highest_NQR_line_MHz": 0.748}}}, "ground_state": {"method": "r²SCAN", "program": "our DFT code", "energy_above_hull_meV_per_atom": 93, "magnetic_order": "none"}, "notes_on_the_results": {"notes": ["The gradient at Ni1 and Ni2 is less sure than the known error says. In our repeats of gradients over 0.3 × 10²¹ V/m² that passed our other checks, our DFT code's and VASP's sizes differed by over a quarter at 17 of 48 sites of Ni and 12 of 44 of Ir, against 4% of all others.", "At Ni1 and Ni2, a coarser mesh of k-points may change the gradient by up to a quarter, or by 0.04 × 10²¹ V/m² where it is small.", "Where the asymmetry is near 1, Vzz's sign and axis say little."]}, "run_times": {"this_property": ["Our DFT code, r²SCAN single point with electric field gradients (16 atoms, 600 k-points): 23 s on 16 vCPUs (AMD EPYC).", "Our DFT code, r²SCAN single point with electric field gradients (16 atoms, 245 k-points): 35 s on 4 vCPUs (AMD EPYC).", "Together these used 8.5 vCPU-minutes."]}}